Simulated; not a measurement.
{"formula": "KTlZrS3", "space_group": "P2_1/m", "property": "electric field gradients and quadrupole couplings", "method": {"name": "r²SCAN+rVV10", "program": "dft", "known_error": "In our tests on 74 crystals, 83 quadrupole couplings of various elements lay typically 10% from the measured ones, and within 25% four times in five, though small ones can be far off."}, "notes": ["The gradients are for atoms at rest. Vzz is the tensor's principal value of largest size. A coupling is the size of eQVzz/h, for the isotope's tabulated quadrupole moment Q (Stone, IAEA, INDC(NDS)-0833, 2021). A site's number counts its element's sites in the structure's order.", "Spin–orbit coupling is left out, which can move the gradients at and beside Tl. In our tests it moved some heavy elements' by next to nothing, and Bi's in Bi₂Se₃ by over half.", "We haven't compared a gradient at Tl with measurement, so the known error doesn't cover it.", "The remaining notes are on the crystal's structure and ground state.", "The gap in r²SCAN+rVV10 is typically 20 to 30% too narrow, by our tests."], "caution": "Some of these results are doubtful; see the notes after them.", "structure": {"cell": {"a": 7.824, "b": 3.808, "c": 10.148, "beta": 96.46}, "sites": [["K", "2e", 0.2452, 0.25, 0.4729], ["Tl", "2e", 0.9502, 0.25, 0.8497], ["Zr", "2e", 0.5887, 0.25, 0.1703], ["S", "2e", 0.3161, 0.25, 0.9819], ["S", "2e", 0.5515, 0.25, 0.7073], ["S", "2e", 0.8679, 0.25, 0.3083]], "relaxed_in": "r²SCAN+rVV10", "starting_structure": "a calculated one, made by putting other elements into a structure from the Materials Project or the Crystallography Open Database and relaxing it with the learned potential PET-OMat"}, "values": {"sites": {"K": {"Vzz_1e21_V_per_m2": 1.51, "asymmetry": 0.87, "Vzz_axis": "along b", "isotope": "39K", "quadrupole_coupling_size_MHz": 2.2, "highest_NQR_line_MHz": 1.23}, "Tl": {"Vzz_1e21_V_per_m2": -11.1, "asymmetry": 0.34}, "Zr": {"Vzz_1e21_V_per_m2": 2.06, "asymmetry": 1.0, "isotope": "91Zr", "quadrupole_coupling_size_MHz": 8.79, "highest_NQR_line_MHz": 2.33}, "S1": {"Vzz_1e21_V_per_m2": -0.72, "asymmetry": 0.81, "isotope": "33S", "quadrupole_coupling_size_MHz": 1.21, "highest_NQR_line_MHz": 0.667}, "S2": {"Vzz_1e21_V_per_m2": 1.13, "asymmetry": 0.5, "isotope": "33S", "quadrupole_coupling_size_MHz": 1.89, "highest_NQR_line_MHz": 0.985}, "S3": {"Vzz_1e21_V_per_m2": 2.66, "asymmetry": 0.58, "isotope": "33S", "quadrupole_coupling_size_MHz": 4.46, "highest_NQR_line_MHz": 2.35}}}, "ground_state": {"method": "r²SCAN+rVV10", "program": "dft", "energy_above_hull_meV_per_atom": 0, "magnetic_order": "none"}, "notes_on_the_results": {"notes": ["Where the asymmetry is near 1, Vzz's sign and axis say little."]}, "run_times": {"this_property": ["r²SCAN+rVV10 single point with electric field gradients (12 atoms, 120 k-points): 9 s on 16 vCPUs (Intel Xeon)."]}}